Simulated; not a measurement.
{"title": "On MgF₂(110), one Mg atom takes 2 Cl in exchange for the surface's halide", "sort": "ligand exchange", "process": "A model of a step in thermal atomic layer etching. Materials and reagents are varied systematically, so this pair needn't be a known or workable etch.", "surface": "MgF₂(110). The reacting atom is one of the top Mg atoms, chosen for its low coordination. It starts with 5 F as neighbours, of which no F is terminal.", "notation": "Each energy is that of its equation's right side less the left, so it's negative where energy is released. What isn't in square brackets is a gas.", "series": [{"series": "On fluorides and fluorinated surfaces, a metal atom takes 2 Cl in exchange for the surface's halide", "what_changes": "the surface", "here": "MgF₂(110)"}, {"series": "On the (110) face of a rutile difluoride, a metal atom takes 2 Cl in exchange for the surface's halide", "what_changes": "the compound", "here": "MgF₂"}, {"series": "On MgF₂(110), one Mg atom takes 2 of an anionic ligand in exchange for the surface's halide", "what_changes": "the ligand", "here": "Cl"}, {"series": "On MgF₂(110), one Mg atom takes one Cl after another", "what_changes": "their number", "here": 2}, {"series": "On fluorides and fluorinated surfaces, a metal atom takes as many Cl as its valence", "what_changes": "the surface", "here": "MgF₂(110)"}], "method": {"slab": "The slab was cut from the crystal, at r²SCAN+rVV10's lattice, as a stoichiometric and nonpolar one whose ending the learned potential PET-MAD chose. Both its sides were relaxed in r²SCAN+rVV10 before its lowest atoms were held. For this record DFT relaxed all but the 40 held atoms of the slab's 144 (Mg₄₈F₉₆), in a periodic cell of 13.02 by 13.78 Å at 62° (1.58 nm²) that is 30 Å high.", "dft": "Plane-wave PAW DFT in our DFT code, with a cutoff of 570 eV (around which the plane waves fade out), the Γ point alone, Gaussian smearing of 0.02 eV and a dipole correction. Each gas is one molecule in a box, at the same cutoff. Structures were converged on r²SCAN+rVV10's own forces, to 0.03 eV/Å unless a doubt says otherwise, by our optimiser, in which a learned potential only chooses the next point. Each energy is then a single point with a search for lower electronic states, magnetic ones included. The values in HSE06-D3(BJ), rev-vdW-DF2, RPBE and ωB97M-V are such single points on r²SCAN+rVV10's structures, and not those methods' own minima or saddles. RPBE has no dispersion term, so can put a state that dispersion binds, as it does a large adsorbed molecule, far too high.", "search": "Each changed surface was searched with the potential PET-MAD-S 1.6, learned from r²SCAN without spin, with D3(BJ) added, in 144 to 528 relaxations from random starts, short hot dynamics, ligands placed anew and hops of anions. Only forms in which every ligand is whole and bonded to the reacting atom, and no other metal atom has moved by over 1.6 Å, were counted. Those counts include a deeper search, from new starts and with more moves of anions, for the surface with 2 Cl on its Mg atom and 2 F fewer and the surface without its Mg atom and 2 F. The vacancy was also searched without the limit on moves. Molecules' shapes and spins were searched with the learned potential OrbMol-v2. DFT relaxed the lowest one or few of each, and its own lowest is given. A lower form may exist.", "crystal": "The bulk crystal is MgF₂ in the space group P4_2/mnm, relaxed in r²SCAN+rVV10, with a 5×5×7 mesh of k-points."}, "known_errors": ["This sort missed our check against the temperatures at which chlorosilanes and TiCl₄ begin to etch fluoride powders, which tests only an order. Over 17 cases, the energy of an atom's whole removal from one flat face in r²SCAN+rVV10 put 28 of 38 like pairs (74%) in the measured order, where the mark was 75% and chance gives 50%. Those cases rest on seven slabs, and no other ligand or sort of surface was tested.", "A search with twice the effort and another seed led DFT to a form of one of the changed surfaces over 0.1 eV lower in 11 of 46 repeated cases (by up to 1.33 eV). Those repeats were made without any deeper search. On halides, slabs with 1.5 to 2.1 times the atoms changed 12 cases' energies by 0.076 eV on average (2.1% of their mean size), and by at most 0.22. VASP, on the same structures and where it found the same total moments, changed 26 cases' energies by 0.035 eV on average (1.3% of their mean size), and by at most 0.18. A finer k-mesh changed 24 cases' energies by 0.007 eV on average (0.2% of their mean size), and by at most 0.08.", "With two or more ligands on the atom, one search alone can miss a far lower form. ", "Molecules and crystals passed our check of the changes between like cases, against measured or tabulated enthalpies, which include the vibrations that these energies lack. r²SCAN+rVV10's mean errors, with their shares of the enthalpies' mean size, were 0.17 eV (5%) for 19 sublimations of halides, 0.10 eV (9%) for 13 gaseous dimers and adducts, 0.31 eV (33%) for 9 gas reactions that each exchange two to four F for Cl (half of it from InF₃ alone) and 0.33 eV (35%) for 4 reactions that form gaseous acetylacetonates. In the first two groups its values mostly lie above the enthalpies. On r²SCAN+rVV10's structures the four shares were 4, 8, 50 and 52% in HSE06-D3(BJ); 11, 10, 39 and 46% in rev-vdW-DF2; 43, 42, 41 and 53% in RPBE; 4, 5, 35 and 24% in ωB97M-V.", "Energies are electronic ones, extrapolated to no smearing, with no zero-point, thermal or entropy terms and no spin–orbit coupling. They hold for this slab and coverage, and the slab's size wasn't varied for this case.", "These are differences between minima. No barrier was calculated, nor any decomposition of the ligands, and each gas is the one written molecule, though some would condense or form larger ones."], "values": [{"quantity": "energy to take up the last ligand from its acid", "definition": "[the surface with 1 Cl on its Mg atom and 1 F fewer] + HCl → [the surface with 2 Cl on its Mg atom and 2 F fewer] + HF", "eV": {"r²SCAN+rVV10": 0.27, "HSE06-D3(BJ)": 0.16, "rev-vdW-DF2": 0.34, "RPBE": 0.51, "ωB97M-V": 0.22}, "agreement": "The 4 methods with dispersion agree on the sign, and span 0.18 eV, or 67% of r²SCAN+rVV10's value. RPBE, without dispersion, has the same sign as r²SCAN+rVV10."}, {"quantity": "energy for the atom to leave with its ligands", "definition": "[the surface with 2 Cl on its Mg atom and 2 F fewer] → [the surface without its Mg atom and 2 F] + MgCl₂", "eV": {"r²SCAN+rVV10": 4.67, "HSE06-D3(BJ)": 4.56, "rev-vdW-DF2": 3.9, "RPBE": 2.41, "ωB97M-V": 4.49}, "agreement": "The 4 methods with dispersion agree on the sign, and span 0.77 eV, or 16% of r²SCAN+rVV10's value. RPBE, without dispersion, has the same sign as r²SCAN+rVV10."}, {"quantity": "energy for the atom to leave as its plain halide", "definition": "[the starting surface] → [the surface without its Mg atom and 2 F] + MgF₂", "eV": {"r²SCAN+rVV10": 6.21, "HSE06-D3(BJ)": 5.95, "rev-vdW-DF2": 5.42, "RPBE": 4.37, "ωB97M-V": 5.95}, "agreement": "The 4 methods with dispersion agree on the sign, and span 0.79 eV, or 13% of r²SCAN+rVV10's value. RPBE, without dispersion, has the same sign as r²SCAN+rVV10."}, {"quantity": "energy of the whole removal from this site", "definition": "[the starting surface] + 2 HCl → [the surface without its Mg atom and 2 F] + MgCl₂ + 2 HF", "eV": {"r²SCAN+rVV10": 5.79, "HSE06-D3(BJ)": 5.43, "rev-vdW-DF2": 5.15, "RPBE": 4.03, "ωB97M-V": 5.54}, "agreement": "The 4 methods with dispersion agree on the sign, and span 0.64 eV, or 11% of r²SCAN+rVV10's value. RPBE, without dispersion, has the same sign as r²SCAN+rVV10."}, {"quantity": "energy of the vacancy's healing", "definition": "[the surface without its Mg atom and 2 F] → [the surface without its Mg atom and 2 F, with its other metal atoms free to change sites]", "eV": {"HSE06-D3(BJ)": -0.99, "rev-vdW-DF2": -1.0, "RPBE": -0.99, "ωB97M-V": -1.03}}, {"quantity": "energy of the whole removal from the bulk crystal", "definition": "[one Mg atom's share of the bulk crystal] + 2 HCl → MgCl₂ + 2 HF", "eV": {"r²SCAN+rVV10": 3.96, "HSE06-D3(BJ)": 3.71, "rev-vdW-DF2": 3.54, "RPBE": 2.69, "ωB97M-V": 3.76}, "agreement": "The 4 methods with dispersion agree on the sign, and span 0.42 eV, or 11% of r²SCAN+rVV10's value. RPBE, without dispersion, has the same sign as r²SCAN+rVV10."}, {"quantity": "energy to take up the last ligand from another reagent", "definition": "[the surface with 1 Cl on its Mg atom and 1 F fewer] + SiCl₄ → [the surface with 2 Cl on its Mg atom and 2 F fewer] + SiFCl₃", "eV": {"r²SCAN+rVV10": -0.28, "HSE06-D3(BJ)": -0.28, "rev-vdW-DF2": -0.14, "RPBE": 0.05, "ωB97M-V": -0.3}, "agreement": "The 4 methods with dispersion agree on the sign, and span 0.16 eV, or 57% of r²SCAN+rVV10's value. RPBE, without dispersion, has the opposite sign to r²SCAN+rVV10."}, {"quantity": "energy of the whole removal from this site by that reagent", "definition": "[the starting surface] + 2 SiCl₄ → [the surface without its Mg atom and 2 F] + MgCl₂ + 2 SiFCl₃", "eV": {"r²SCAN+rVV10": 4.71, "HSE06-D3(BJ)": 4.56, "rev-vdW-DF2": 4.19, "RPBE": 3.1, "ωB97M-V": 4.49}, "agreement": "The 4 methods with dispersion agree on the sign, and span 0.52 eV, or 11% of r²SCAN+rVV10's value. RPBE, without dispersion, has the same sign as r²SCAN+rVV10."}], "notes": ["In the search for the surface with 1 Cl on its Mg atom and 1 F fewer, the learned potential met a form 0.52 eV below its own lowest, in which a ligand was no longer bonded to the reacting atom, and which DFT didn't calculate. That form was passed over, so the state may be metastable.", "In the search for the surface with 2 Cl on its Mg atom and 2 F fewer, the learned potential met a form 0.47 eV below its own lowest, in which a ligand was no longer bonded to the reacting atom, and which DFT didn't calculate. That form was passed over, so the state may be metastable.", "The energies of leaving and removal are to the vacancy at the atom's own site. Adding the energy of healing gives them once its neighbours have moved."], "states": {"about": "All of these are r²SCAN+rVV10's, unless a key names another method. An atom's number is its place in the cell, and a bonded neighbour is any atom within about 1.3 times the sum of the covalent radii. A slab's gap and edges are those of the whole thin slab at its k-points, surface states and underside included, so they aren't the material's own. Where a molecule has no bound empty level, its LUMO is a state of its box. The dipole is the whole cell's, and is positive where its positive end is on top. Numbers differ from state to state. Positions are those of the reacting atom, its ligands and their bonded neighbours, or of the atoms around a vacancy, with the vacuum along +z.", "each": [{"state": "the starting surface", "formula": "Mg₄₈F₉₆", "bonded_neighbours_Å": {"Mg47": "F111 1.91, F96 1.96, F128 1.96, F121 1.96, F118 1.96"}, "bonds_that_tie_it_to_the_surface_Å": {"Mg47": [1.91, 1.96, 1.96, 1.96, 1.96]}, "bader_charges_e": {"Mg47": 1.8}, "gap_eV": {"r²SCAN+rVV10": 6.8, "HSE06-D3(BJ)": 8.13}, "band_edges_from_the_vacuum_eV": {"r²SCAN+rVV10": {"highest_filled": -9.19, "lowest_empty": -2.39}, "HSE06-D3(BJ)": {"highest_filled": -10.33, "lowest_empty": -2.2}}, "dipole_e_Å": 0.01, "positions_Å": "Mg47 3.25 3.04 13.72; F96 2.03 4.55 13.90; F111 3.25 3.04 11.81; F118 4.48 1.52 13.90; F121 4.49 4.55 13.90; F128 2.03 1.52 13.91"}, {"state": "the surface with 1 Cl on its Mg atom and 1 F fewer", "formula": "Mg₄₈ClF₉₅", "other_starts_relaxed_by_dft_lie_higher_by_eV": [0.0, 0.33], "bonded_neighbours_Å": {"Mg47": "F121 1.91, F111 1.93, F118 1.97, F96 2.00, Cl144 2.38"}, "bonds_that_tie_it_to_the_surface_Å": {"Mg47": [1.91, 1.93, 1.97, 2.0]}, "ligands'_bonds_to_metal_atoms_Å": ["Cl: Cl144–Mg20 2.56, Cl144–Mg46 2.38, Cl144–Mg47 2.38"], "rise_from_its_starting_place_Å": 0.03, "bader_charges_e": {"Mg47": 1.78, "Cl144": -0.84}, "gap_eV": {"r²SCAN+rVV10": 6.48, "HSE06-D3(BJ)": 7.56}, "dipole_e_Å": -0.06}, {"state": "the surface with 2 Cl on its Mg atom and 2 F fewer", "formula": "Mg₄₈Cl₂F₉₄", "other_starts_relaxed_by_dft_lie_higher_by_eV": [0.38], "bonded_neighbours_Å": {"Mg47": "F121 1.94, F111 2.00, F118 2.00, F96 2.06, Cl144 2.40, Cl143 2.75"}, "bonds_that_tie_it_to_the_surface_Å": {"Mg47": [1.94, 2.0, 2.0, 2.06]}, "ligands'_bonds_to_metal_atoms_Å": ["Cl: Cl143–Mg34 2.45, Cl143–Mg36 2.45, Cl143–Mg47 2.75", "Cl: Cl144–Mg20 2.55, Cl144–Mg46 2.36, Cl144–Mg47 2.40"], "rise_from_its_starting_place_Å": 0.11, "bader_charges_e": {"Mg47": 1.78, "Cl143": -0.84, "Cl144": -0.84, "sum over the ligands": -1.68}, "gap_eV": {"r²SCAN+rVV10": 6.06, "HSE06-D3(BJ)": 6.94}, "band_edges_from_the_vacuum_eV": {"r²SCAN+rVV10": {"highest_filled": -8.58, "lowest_empty": -2.52}, "HSE06-D3(BJ)": {"highest_filled": -9.26, "lowest_empty": -2.33}}, "dipole_e_Å": -0.13, "positions_Å": "Mg20 -0.08 1.52 13.99; Mg34 6.55 1.43 13.82; Mg36 6.57 4.67 13.85; Mg46 3.42 -0.08 13.72; Mg47 3.65 3.10 13.83; F96 2.17 4.53 14.02; F111 3.22 3.04 11.88; F118 4.62 1.41 13.38; F121 4.62 4.76 13.53; Cl143 5.82 3.04 15.52; Cl144 2.27 1.52 15.00"}, {"state": "HCl", "formula": "HCl", "bonded_neighbours_Å": {"H1": "Cl2 1.28"}, "bader_charges_e": {"H1": 0.29, "Cl2": -0.29}}, {"state": "HF", "formula": "HF", "bonded_neighbours_Å": {"H1": "F2 0.92"}, "bader_charges_e": {"H1": 0.72, "F2": -0.72}}, {"state": "the surface without its Mg atom and 2 F", "formula": "Mg₄₇F₉₄", "other_starts_relaxed_by_dft_lie_higher_by_eV": [0.09, 0.3], "bonded_neighbours_Å": {"F109": "Mg31 1.88, Mg29 1.89", "F94": "Mg47 1.87, Mg22 1.88", "F116": "Mg46 1.85, Mg34 1.88", "F125": "Mg20 1.86, Mg46 1.88", "Mg47": "F94 1.87, F131 1.89, F112 1.94, F97 2.03, F121 2.07", "Mg36": "F130 1.87, F131 1.88, F117 1.92, F119 2.04, F118 2.06", "Mg22": "F94 1.88, F127 1.89, F96 1.94, F126 1.98, F95 2.09", "Mg20": "F125 1.86, F133 1.90, F124 1.94, F126 1.99, F93 2.02"}, "gap_eV": {"r²SCAN+rVV10": 6.23, "HSE06-D3(BJ)": 7.53}, "dipole_e_Å": 0.28, "positions_Å": "Mg20 -0.02 1.34 13.72; Mg22 0.05 4.73 13.71; Mg36 6.48 4.38 13.76; Mg47 3.29 5.99 13.79; F94 1.91 4.73 13.98; F109 3.29 3.06 11.81; F116 4.62 1.34 13.96; F125 1.82 1.34 13.99"}, {"state": "MgCl₂", "formula": "MgCl₂", "bonded_neighbours_Å": {"Mg1": "Cl3 2.17, Cl2 2.17"}, "bader_charges_e": {"Mg1": 1.7, "Cl2": -0.85, "Cl3": -0.85}, "homo_lumo_gap_eV": {"r²SCAN+rVV10": 5.94, "HSE06-D3(BJ)": 6.44}, "positions_Å": "Mg1 8.50 8.00 8.00; Cl2 10.53 7.66 8.71; Cl3 6.48 8.34 7.29"}, {"state": "MgF₂", "formula": "MgF₂", "bonded_neighbours_Å": {"Mg1": "F3 1.74, F2 1.74"}, "bader_charges_e": {"Mg1": 1.78, "F3": -0.89}}, {"state": "the surface without its Mg atom and 2 F, with its other metal atoms free to change sites", "formula": "Mg₄₇F₉₄", "bonded_neighbours_Å": {"Mg22": "F95 1.91, F110 1.92, F120 1.97, F117 1.98, F127 1.99", "F110": "Mg22 1.92, Mg29 1.98, Mg31 1.99", "F117": "Mg46 1.95, Mg22 1.98, Mg34 2.05", "F95": "Mg22 1.91, Mg47 1.91", "F127": "Mg46 1.99, Mg22 1.99, Mg20 2.01", "F120": "Mg22 1.97, Mg47 1.97, Mg36 1.98", "Mg20": "F94 1.87, F133 1.90, F126 1.96, F93 2.01, F127 2.01", "Mg24": "F97 1.87, F128 1.90, F100 1.96, F99 2.01, F98 2.01"}, "gap_eV": {"r²SCAN+rVV10": 6.66, "HSE06-D3(BJ)": 7.96}, "dipole_e_Å": 0.46}, {"state": "SiCl₄", "formula": "SiCl₄", "bonded_neighbours_Å": {"Si1": "Cl3 2.02, Cl2 2.02, Cl5 2.02, Cl4 2.02"}, "bader_charges_e": {"Si1": 3.03, "Cl5": -0.76}}, {"state": "SiFCl₃", "formula": "SiCl₃F", "bonded_neighbours_Å": {"Si1": "F2 1.57, Cl3 2.01, Cl4 2.01, Cl5 2.01"}, "bader_charges_e": {"Si1": 3.14, "F2": -0.86, "Cl5": -0.76}}]}, "run_times": ["r²SCAN+rVV10 relaxation in our DFT code, with the learned potential PET-MAD choosing the steps, 10 runs (141 to 144 atoms): 34 to 84 s each on 16 vCPUs (AMD EPYC, Intel Xeon).", "r²SCAN+rVV10 single point in our DFT code, with a search for lower electronic states, 10 runs (141 to 144 atoms): 56 to 93 s each on 16 vCPUs (AMD EPYC).", "search for low forms with the learned potential PET-MAD and D3(BJ), 7 runs (141 to 144 atoms): 1,220 to 3,923 s each on 16 vCPUs (AMD EPYC, Intel Xeon).", "search for low forms with the learned potential PET-MAD and D3(BJ) (144 atoms): 3,133 s on 32 vCPUs (AMD EPYC).", "rev-vdW-DF2 single point in our DFT code, with a search for lower electronic states, 5 runs (141 to 144 atoms): 37 to 191 s each on 16 vCPUs (AMD EPYC, Intel Xeon).", "RPBE single point in our DFT code, with a search for lower electronic states, 5 runs (141 to 144 atoms): 31 to 74 s each on 16 vCPUs (AMD EPYC, Intel Xeon).", "HSE06-D3(BJ) single point in our DFT code, with a search for lower electronic states (144 atoms): 17 s on one H100.", "ωB97M-V single point in our DFT code, with a search for lower electronic states, 3 runs (141 to 144 atoms): 32 to 34 s each on one H200.", "HSE06-D3(BJ) single point in our DFT code, with a search for lower electronic states, 2 runs (144 atoms): 252 to 271 s each on 16 vCPUs (AMD EPYC).", "ωB97M-V single point in our DFT code, with a search for lower electronic states, 2 runs (144 atoms): 1,179 to 2,028 s each on 16 vCPUs (AMD EPYC, Intel Xeon).", "search for a molecule's low forms with the learned potential OrbMol-v2, 6 runs (2 to 5 atoms): 8 to 19 s each on 8 vCPUs (AMD EPYC).", "r²SCAN+rVV10 relaxation of a molecule in our DFT code, with the learned potential OrbMol-v2 choosing the steps, 6 runs (2 to 5 atoms): 12 to 17 s each on 16 vCPUs (AMD EPYC).", "r²SCAN+rVV10 single point of a molecule in our DFT code, with a search for lower electronic states, 6 runs (2 to 5 atoms): 31 to 37 s each on 8 vCPUs (AMD EPYC).", "rev-vdW-DF2 single point of a molecule in our DFT code, with a search for lower electronic states, 6 runs (2 to 5 atoms): 17 to 26 s each on 8 vCPUs (AMD EPYC).", "RPBE single point of a molecule in our DFT code, with a search for lower electronic states, 6 runs (2 to 5 atoms): 9 to 12 s each on 8 vCPUs (AMD EPYC).", "HSE06-D3(BJ) single point of a molecule in our DFT code, with a search for lower electronic states, 6 runs (2 to 5 atoms): 17 to 28 s each on 8 vCPUs (AMD EPYC).", "ωB97M-V single point of a molecule in our DFT code, with a search for lower electronic states, 6 runs (2 to 5 atoms): 52 to 99 s each on 8 vCPUs (AMD EPYC).", "HSE06-D3(BJ) single point in our DFT code, with a search for lower electronic states, 2 runs (141 atoms): 14 to 17 s each on one H200.", "r²SCAN+rVV10 single point of the bulk crystal in our DFT code, with a search for lower electronic states (6 atoms): 4 s on 16 vCPUs (AMD EPYC).", "rev-vdW-DF2 single point of the bulk crystal in our DFT code, with a search for lower electronic states (6 atoms): 4 s on 16 vCPUs (AMD EPYC).", "RPBE single point of the bulk crystal in our DFT code, with a search for lower electronic states (6 atoms): 3 s on 16 vCPUs (AMD EPYC).", "HSE06-D3(BJ) single point of the bulk crystal in our DFT code, with a search for lower electronic states (6 atoms): 53 s on 16 vCPUs (AMD EPYC).", "ωB97M-V single point of the bulk crystal in our DFT code, with a search for lower electronic states (6 atoms): 18 s on one H200."]}